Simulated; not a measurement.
{"formula": "Au6SnBi", "space_group": "Pmm2", "property": "orbital make-up of the electronic states", "method": {"name": "r²SCAN, with Löwdin's projections of the states", "program": "our DFT code", "known_error": "In our tests on 61 crystals, our DFT code and VASP agreed within 0.05 eV on a centre and 1 point on a share nine times in ten, but another choice of orbitals often changes a share by 10 to 60% of itself, and typically moves a centre by 0.1 eV, or by 0.3 for an early metal's d and 0.7 for a metal's p."}, "notes": ["Our DFT code projects the states on free atoms' orbitals, made orthogonal by Löwdin's method, and our own script averages over energy, so counts and shares are approximate.", "A shell's centre is the mean energy of the middle 80% of its filled states, over all its element's atoms, and its marks are the means around their 10% and 90% points. Its count includes its share of the bonds, so a formally empty shell has one too.", "Energies are from the Fermi level, and states are counted down to −12 eV, or −17 for Sn 5s, Sn 5p, Bi 6s and Bi 6p. A shell may have gaps between its marks, so its centre is a mean and needn't be a level. Weight in a distant band can pull a mark far out, and the centre too.", "Densities of states are of both spins, and are converged to about 5%, except beside narrow peaks and in dips. Those at the Fermi level are averaged over about 0.1 eV, so beside a steep edge they take in its tail.", "The rest of the states lies in shells that aren't named, such as most elements' outer s, or in no orbital, as between the atoms. Most metals' empty p shells aren't projected on, so their neighbours' counts and shares take in part of that weight.", "These states are calculated without spin–orbit coupling, which would split Au 5d, Bi 6p and Sn 5p."], "values": {"filled_shells": {"Au 5d": {"electrons_per_atom": 9.7, "centre_eV": -4.48, "lower_mark_eV": -6.2, "upper_mark_eV": -2.8}, "Sn 5s": {"electrons_per_atom": 1.8, "centre_eV": -6.95, "lower_mark_eV": -9.4, "upper_mark_eV": -1.2}, "Sn 5p": {"electrons_per_atom": 2.7, "centre_eV": -3.8, "lower_mark_eV": -7.0, "upper_mark_eV": -0.7}, "Bi 6s": {"electrons_per_atom": 2.0, "centre_eV": -11.12, "lower_mark_eV": -12.2, "upper_mark_eV": -3.7}, "Bi 6p": {"electrons_per_atom": 3.2, "centre_eV": -3.79, "lower_mark_eV": -6.9, "upper_mark_eV": -0.6}}, "states_at_the_fermi_level_per_eV_per_atom": 0.32, "mean_states_per_eV_per_atom_in_ranges_from_the_fermi_level": {"−1.5 to 0 eV": 0.33, "−0.3 to 0 eV": 0.29, "0 to 0.3 eV": 0.36, "0 to 1.5 eV": 0.33}, "shares_at_the_fermi_level_percent": {"Bi 6p": 22, "Au 5d": 19, "Sn 5p": 15, "Sn 5s": 4, "Bi 6s": 1, "the rest": 39}, "states_at_the_fermi_level_per_eV_per_atom_of_its_element": {"Au 5d": 0.082, "Sn 5s": 0.1, "Sn 5p": 0.38, "Bi 6s": 0.025, "Bi 6p": 0.55}}, "structure": {"cell": {"a": 4.429, "b": 6.24, "c": 5.92}, "sites": [["Au", "1a", 0, 0, 0], ["Au", "1d", 0.5, 0.5, 0.4686], ["Au", "2g", 0, 0.247, 0.5913], ["Au", "2h", 0.5, 0.269, 0.9103], ["Sn", "1b", 0, 0.5, 0.1269], ["Bi", "1c", 0.5, 0, 0.3626]], "relaxed_in": "r²SCAN", "starting_structure": "a calculated one from the Alexandria database"}, "ground_state": {"method": "r²SCAN", "program": "our DFT code", "energy_above_hull_meV_per_atom": 61, "magnetic_order": "none"}, "notes_on_the_results": {"notes": ["Within 1.5 eV of the Fermi level the density of states, per eV and atom and averaged over about 0.1 eV, is highest (0.43) at the lower end of that range. Within 1.5 eV of the Fermi level it is lowest (0.28) at +0.55 eV."]}, "run_times": {"this_property": ["Our DFT code, r²SCAN single point with density of states (8 atoms, 288 k-points, 1,815-point k-mesh for the density of states): 66 s on 16 vCPUs (Intel Xeon)."]}}